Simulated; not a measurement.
{"formula": "K3Ca2USe6", "space_group": "C2/m", "property": "effective masses", "method": {"name": "r²SCAN+rVV10 without spin–orbit coupling or phonons, as the bare bands' conductivity masses, averaged over each edge's carriers at 300 K", "program": "The DFT code and BoltzTraP2 26.3.1"}, "notes": ["A carrier's mass is the harmonic mean over directions.", "The distance to the next band is the least at one k-point, among the states within 0.1 eV of the edge.", "The masses are averaged over magnetic domains.", "The moments are held in their order, which a real crystal may have lost at 300 K. Another order, even of nearly the same energy, can halve or double a heavy mass.", "Values are capped at 50 mₑ. A heavier mass is only rough, and the interpolation's noise can make it far too light.", "In reality an actinide's 5f bands are much changed by spin–orbit coupling and by correlation, which are left out, so the figures for any edge that is made of them are only a rough guide.", "The remaining notes are on the crystal's structure and ground state.", "A partly filled 5f shell has several states in r²SCAN, and a calculation can end in one that is up to 0.1 eV per atom above the lowest, with another gap and another ranking of the magnetic orders.", "The ground state's moments on uranium are the spins alone, without the orbital moments that spin–orbit coupling brings. The real moments on uranium, and their order, may be quite different, or they may vanish.", "r²SCAN puts the filled 5f levels of uranium too high and the empty ones too low, so the real gap may be much wider than r²SCAN's.", "With spin–orbit coupling a gap in r²SCAN+rVV10 is usually too narrow, so it needn't be nearer the real one than the gap without.", "r²SCAN+rVV10 can choose the wrong magnetic order, or give one to a crystal that really has none."], "caution": "Some of these results are doubtful; see the notes after them.", "structure": {"cell": {"a": 7.324, "b": 12.678, "c": 7.903, "beta": 107.99}, "sites": [["K", "2a", 0, 0, 0], ["K", "4g", 0, 0.3279, 0], ["Ca", "4h", 0, 0.1661, 0.5], ["U", "2d", 0, 0.5, 0.5], ["Se", "4i", 0.2569, 0, 0.7086], ["Se", "8j", 0.2262, 0.3429, 0.7074]], "relaxed_in": "r²SCAN+rVV10", "starting_structure": "a calculated one from the Alexandria database"}, "values": {"electron_mass_mₑ": 6.7, "electron_masses_by_direction_mₑ": {"along b": 3.6, "along a": 8.3, "normal to the ab plane": 20}, "electron_density_of_states_mass_mₑ": 7.0, "effective_density_of_conduction_states_at_300_K_per_cm3": 4.6e+20, "distance_to_the_next_conduction_band_of_its_spin_eV": 0.0, "hole_mass_mₑ": "over 50", "hole_masses_by_direction_mₑ": {"at 2° from a": "over 50", "along b": "over 50", "at 2° from the normal to the ab plane": "over 50"}, "hole_density_of_states_mass_mₑ": 22, "effective_density_of_valence_states_at_300_K_per_cm3": 2.6e+21, "distance_to_the_next_valence_band_of_its_spin_eV": 0.3}, "ground_state": {"method": "r²SCAN+rVV10", "program": "dft", "energy_above_hull_meV_per_atom": 0, "magnetic_order": "antiferromagnetic"}, "notes_on_the_results": {"notes": ["Holes: 2400 mₑ at 2° from a, 4800 along b and 8900 at 2° from the normal to the ab plane, with a harmonic mean of 4100. Their density-of-states mass, with all bands and valleys, is 22.1 mₑ. At the edge's own wavevector, the next band of its spin lies 0.33 eV lower. Among the states within 0.1 eV of the edge, that vertical distance falls to about 0.30 eV.", "HSE06 puts a band edge in another valley, so the masses may differ from these.", "The gap of these bands, 1.44 eV, is well under HSE06's, 2.44, so their edges may be other states than the real ones, or have other shapes.", "The magnetic cell is twice as large as the crystal's primitive cell. That folds the bands, so the next band can be the same one, brought from another wavevector.", "The remaining notes are on the crystal's structure and ground state.", "The spins lie 7.3 Å or more apart and hardly couple, so they would be paramagnetic at all but the lowest temperatures.", "The ground state's band edges weren't searched for again with spin–orbit coupling, so its gap with that may be too wide."], "on_the_method": {"known_error": "We have no test on magnets or on bands as narrow as its electrons' and holes', whose masses depend strongly on the functional, and whose real carriers often hop as small polarons."}}, "run_times": {"this_property": ["r²SCAN+rVV10 single point with band energies, 6 runs (24 atoms, 90 k-points, spin-polarised): from 1.8 min (bands at 1 k-point) to 5.4 min (bands at 303 k-points) on 16 vCPUs (Intel Xeon), summing to 27 min.", "BoltzTraP2, band interpolation and Boltzmann transport (24 atoms, 22 bands, 401 irreducible k-points): 8 s on 4 vCPUs (Intel Xeon).", "Together these used 7.2 vCPU-hours."]}}